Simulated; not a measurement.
{"formula": "Ag2Bi2Al2S3Cl8", "space_group": "P-62c", "property": "electronic permittivity and Born charges", "method": {"name": "HSE06 perturbation theory, with the ions held, on the structure from r²SCAN+rVV10", "program": "dft", "known_error": "In our tests of HSE06 on 19 crystals without moments, the electronic permittivity was typically 2% from the measured one, and at worst 35% too low."}, "notes": ["The indices and the reflectance, at normal incidence, hold well below the gap and above the vibrations, and the polarisability is by Clausius and Mossotti's relation. A single permittivity is a mean over directions, and the single index and the reflectance follow from the mean electronic permittivity. The principal indices are listed lowest first, and the birefringence is their spread.", "Tensors have x along a and y in the plane of a and b, and a Born tensor is that of the atom at its site's listed position, with a row for each direction of the field. An element's sites are numbered in the structure's order.", "The structure's stability wasn't tested in HSE06.", "The values leave out spin–orbit coupling.", "The remaining notes are on the crystal's structure and ground state.", "r²SCAN+rVV10 puts Cu's and Ag's filled d levels too high, so such a compound's gap is typically 1 to 2 eV too narrow, and can close.", "With spin–orbit coupling a gap in r²SCAN+rVV10 is usually too narrow, so it needn't be nearer the real one than the gap without."], "caution": "Some of these results are doubtful; see the notes after them.", "structure": {"cell": {"a": 6.892, "c": 22.016}, "sites": [["Ag", "2b", 0, 0, 0.25], ["Ag", "2c", "1/3", "2/3", 0.25], ["Bi", "4f", "1/3", "2/3", 0.6709], ["Al", "4f", "1/3", "2/3", 0.0802], ["S", "6h", 0.3794, 0.0475, 0.25], ["Cl", "4f", "1/3", "2/3", 0.5157], ["Cl", "12i", 0.099, 0.7592, 0.1165]], "relaxed_in": "r²SCAN+rVV10", "starting_structure": "a calculated one from the Materials Project"}, "values": {"electronic_permittivity": 3.95, "refractive_index": 1.99, "principal_refractive_indices": [1.865, 2.048, 2.048], "birefringence": 0.183, "reflectance_below_the_gap": 0.109, "electronic_polarisability_Å3_per_formula_unit": 53.6, "electronic_permittivity_tensor": [[4.19, 0, 0], [0, 4.19, 0], [0, 0, 3.48]], "born_charges_e": [{"site": "Ag1", "mean": 1.0, "tensor": [[1.27, -0.09, 0], [0.09, 1.27, 0], [0, 0, 0.45]]}, {"site": "Ag2", "mean": 1.02, "tensor": [[1.27, 0.1, 0], [-0.1, 1.27, 0], [0, 0, 0.53]]}, {"site": "Bi", "mean": 3.1, "tensor": [[3.13, -0.1, 0], [0.1, 3.13, 0], [0, 0, 3.05]]}, {"site": "Al", "mean": 2.77, "tensor": [[2.35, -0.34, 0], [0.34, 2.35, 0], [0, 0, 3.62]]}, {"site": "S", "mean": -1.42, "tensor": [[-1.25, -0.57, 0], [-0.52, -1.91, 0], [0, 0, -1.1]]}, {"site": "Cl1", "mean": -1.16, "tensor": [[-0.52, 0.03, 0], [-0.03, -0.52, 0], [0, 0, -2.44]]}, {"site": "Cl2", "mean": -1.2, "tensor": [[-1.49, -0.17, 0.45], [-0.33, -1.08, 0.07], [0.58, 0.1, -1.02]]}]}, "ground_state": {"method": "r²SCAN+rVV10", "program": "dft", "energy_above_hull_meV_per_atom": 6, "magnetic_order": "none"}, "notes_on_the_results": {"notes": ["Those differ slightly, which adds to the error of any difference between the runs, and can by itself fail a check.", "The field's k-mesh was a little too coarse. So HSE06's response is corrected by two thirds of the change that r²SCAN shows from that mesh to a converged one, since HSE06's electronic permittivity changed by about that share in our tests. Uncorrected, the mean electronic permittivity is 3.91.", "The remaining notes are on the crystal's structure and ground state.", "The ground state's band edges weren't searched for again with spin–orbit coupling, so its gap with that may be too wide."]}, "run_times": {"this_property": ["HSE06 single point (34 atoms, 9 k-points): 91 s on 16 vCPUs (Intel Xeon).", "HSE06 DFPT permittivity and Born charges with their ground state (34 atoms, 9 k-points): 16 min on 32 vCPUs (Intel Xeon).", "r²SCAN DFPT permittivity and Born charges with their ground state (34 atoms, 9 k-points): 2.4 min on 16 vCPUs (Intel Xeon).", "r²SCAN DFPT permittivity and Born charges with their ground state (34 atoms, 32 k-points, further k-points of its own for the field's response): 87 s on 16 vCPUs (AMD EPYC).", "Together these used 9.8 vCPU-hours."]}}